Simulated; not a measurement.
{"formula": "NiAu2(CN)8·8H2O", "space_group": "P-1", "property": "effective masses", "method": {"name": "r²SCAN+rVV10 without spin–orbit coupling or phonons, as the bare bands' conductivity masses, averaged over each edge's carriers at 300 K", "program": "The DFT code and BoltzTraP2 26.3.1", "known_error": "We have no test on magnets or on bands as narrow as its holes', whose masses depend strongly on the functional, and whose real carriers often hop as small polarons."}, "notes": ["A carrier's mass is the harmonic mean over directions.", "The distance to the next band is the least at one k-point, among the states within 0.1 eV of the edge.", "A density-of-states mass is that of one band with both spins which would hold as many carriers.", "The moments are held in their order, which a real crystal may have lost at 300 K. Another order, even of nearly the same energy, can halve or double a heavy mass.", "Values are capped at 50 mₑ. A heavier mass is only rough, and the interpolation's noise can make it far too light.", "Coordinates of k are in the reciprocal axes of the conventional cell.", "The remaining notes are on the crystal's structure and ground state.", "Without a U, the gap in r²SCAN+rVV10 of a compound with moments on an open d shell can be several times too narrow.", "r²SCAN+rVV10 can choose the wrong magnetic order, or give one to a crystal that really has none."], "caution": "Some of these results are doubtful; see the notes after them.", "structure": {"cell": {"a": 6.369, "b": 8.307, "c": 10.041, "alpha": 93.4, "beta": 105.9, "gamma": 99.17}, "sites": [["Ni", "1a", 0, 0, 0], ["Au", "1f", 0.5, 0, 0.5], ["Au", "1g", 0, 0.5, 0.5], ["C", "2i", 0.0104, 0.4245, 0.6856], ["C", "2i", 0.0995, 0.7302, 0.5902], ["C", "2i", 0.3162, 0.0037, 0.3047], ["C", "2i", 0.4517, 0.224, 0.5504], ["O", "2i", 0.0144, 0.2491, 0.0331], ["O", "2i", 0.2611, 0.0282, 0.9162], ["O", "2i", 0.3971, 0.445, 0.1645], ["O", "2i", 0.4156, 0.703, 0.0024], ["N", "2i", 0.0218, 0.3827, 0.7944], ["N", "2i", 0.1555, 0.8637, 0.6429], ["N", "2i", 0.2115, 0.0056, 0.1915], ["N", "2i", 0.4265, 0.3544, 0.5809], ["H", "2i", 0.0173, 0.2975, 0.9458], ["H", "2i", 0.1475, 0.3135, 0.1025], ["H", "2i", 0.2271, -0.0043, 0.8168], ["H", "2i", 0.2681, 0.7322, 0.9741], ["H", "2i", 0.3803, 0.126, 0.9416], ["H", "2i", 0.4042, 0.6173, 0.0649], ["H", "2i", 0.4716, 0.4919, 0.2602], ["H", "2i", 0.4981, 0.3896, 0.1272]], "relaxed_in": "r²SCAN+rVV10", "starting_structure": "a measured one from the Crystallography Open Database"}, "values": {"electron_mass_mₑ": 2.1, "electron_masses_by_direction_mₑ": {"at 16° from [1−11]": 1.3, "at 21° from [111]": 2.2, "at 21° from [10−1]": 5.7}, "electron_density_of_states_mass_mₑ": 1.5, "effective_density_of_conduction_states_at_300_K_per_cm3": 4.5e+19, "conduction_bottom_at": "zone-boundary point k = (0.5, 0, −0.5)", "distance_to_the_next_conduction_band_of_its_spin_eV": 0.21, "distance_to_the_conduction_bottom_of_the_other_spin_eV": 0.12, "hole_mass_mₑ": "over 50", "hole_masses_by_direction_mₑ": {"along a": 48, "at 10° from the normal to the ab plane": "over 50", "at 4° from the normal to the ac plane": "over 50"}, "hole_density_of_states_mass_mₑ": 12, "effective_density_of_valence_states_at_300_K_per_cm3": 1e+21, "valence_top_at": "zone-boundary point k = (0.5, 0, −0.5)", "distance_to_the_next_valence_band_of_its_spin_eV": 0.28, "distance_to_the_valence_top_of_the_other_spin_eV": 0.21}, "ground_state": {"method": "r²SCAN+rVV10", "program": "dft", "energy_above_hull_meV_per_atom": 294, "magnetic_order": "ferromagnetic", "kind_of_order_is_decided_in_this_method": false}, "notes_on_the_results": {"notes": ["Holes, whose edge lies at the zone-boundary point k = (0.5, 0, −0.5): 48.1 mₑ along a, 850 at 10° from the normal to the ab plane and 1900 at 4° from the normal to the ac plane, with a harmonic mean of 130. Their density-of-states mass, that of one band with both spins which would hold as many carriers as all their valleys do, is 11.7 mₑ. At the edge's own wavevector, the next band of its spin lies 0.31 eV lower. Among the states within 0.1 eV of the edge, that vertical distance falls to about 0.28 eV. The other spin's edge lies about 0.21 eV lower.", "The gap of these bands, 2.83 eV, is well under HSE06's, 4.90, but HSE06 can overstate the gaps of such compounds, so either may be the nearer.", "The remaining notes are on the crystal's structure and ground state.", "Its volume ends 6% smaller than in the measured structure from which it began. The calculation leaves out thermal and zero-point expansion.", "The magnetic order is undecided, since the lowest states are too close to rank with confidence.", "The gap depends on the order: in r²SCAN+rVV10 and on the same k-points, another state, with opposed spins and no net moment, has a gap that is 0.05 eV wider."]}, "run_times": {"this_property": ["r²SCAN+rVV10 single point with band energies, 5 runs (43 atoms, 96 k-points, spin-polarised): from 52 s (bands at 58 k-points) to 3.7 min (bands at 279 k-points) on 16 vCPUs, summing to 9.4 min.", "BoltzTraP2, band interpolation and Boltzmann transport (43 atoms, 10 bands, 556 irreducible k-points): 8 s on 4 vCPUs (AMD EPYC).", "Together these used 2.5 vCPU-hours."]}}